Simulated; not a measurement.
{"material": "amorphous SiO₂/largely crystalline HfO₂ with an oxide layer of 50% Be and 50% Ga", "family": "dipole layers between amorphous silica and largely crystalline hafnia", "design": {"dopant": "Be", "codopant": "Ga", "share": 50}, "added_cations_1e14_per_cm2": {"Be": 3.63, "Ga": 3.63}, "method": "Learned potentials made this structure. NEP89 quenched the two films, and PET-MAD relaxed them, and then, with every mass set to 25 u, melted the middle of the stack at 5000 K, held it at 3200 K for 4.5 ps, cooled it to 1400 K in 9 ps and then to 100 K, and relaxed it. r²SCAN at 500 eV (PAW, Γ point, dipole correction) then relaxed it for up to 12 steps, towards 0.12 eV/Å. Atoms tagged 0 stayed where the potentials put them, and those tagged 2 moved as one body. The undoped stacks' and crystalline oxides' values were calculated beforehand in the DFT code, with the same PAW files. A threshold shift is the vacuum step of a blank, which is the same stack with a layer of HfO₂, less this stack's.", "check_against_measurements": "This method missed its check: for six elements, differences between mean shifts were 0.32 V off, where 0.25 was allowed and predicting no change gives 0.44. That supports a large change's direction, and not its size. The other quantities are unchecked. No measured shift was compared for Be. No measured shift was compared for Ga.", "limits": "There is no silicon channel, gate metal or fixed charge, and the layer was put at the interface by hand. The potentials have no explicit long-range electrostatics. PET-MAD's energies favour large dipoles more than r²SCAN's do, so it probably exaggerates differences between layers. The slab's free faces can set its gap. The melt's height is fixed by an assumed volume for each oxide, which the added thickness mostly repeats.", "note": "This is one small glass. Its step scatters from glass to glass by 0.6 to 1.2 V, depending on the layer, so only the mean of many is a prediction. A state's shares are as the DFT code divides it among the atoms, and another division would give other shares.", "zero_of_the_shifts": "The blank only adds HfO₂ to HfO₂, which should shift nothing, yet its vacuum step lies 0.26 ± 0.05 V from that of the stack with no layer, for an unknown cause. So the zero of these shifts is unsure by about that much, and those from the blank were mostly more negative than the measured ones.", "threshold_shift_of_all_cells_V": {"mean": 0.03, "standard_error": 0.076, "cells": 126, "mean_from_the_stack_with_no_layer": 0.293}, "r2SCAN": {"vacuum_step_hafnia_less_silica_eV": -1.596, "slab_gap_eV": 4.05, "highest_filled_state_shares": {"Si": 0.02, "O": 0.94, "Hf": 0.0, "Ga": 0.01, "Be": 0.02}, "lowest_empty_state_shares": {"Si": 0.0, "O": 0.4, "Hf": 0.6, "Ga": 0.0, "Be": 0.0}, "threshold_shift_V": -0.546, "largest_force_left_eV_per_angstrom": 0.06, "dopants": {"Be": {"effective_coordination_number": 3.19, "oxygen_bond_angstrom": 1.577, "share_of_its_oxygens_on_Si": 0.5, "share_of_its_oxygens_on_Hf": 0.4}, "Ga": {"effective_coordination_number": 3.77, "oxygen_bond_angstrom": 1.835, "share_of_its_oxygens_on_Si": 0.53, "share_of_its_oxygens_on_Hf": 0.6}}, "Si_O_Si_bridges": 39, "oxygens_on_one_Si": 18, "O_O_bonds": 0}, "structure_from_the_learned_potentials": {"cell_angstrom": [10.5, 10.5, 28.0], "elements": "Si Si O O O Si O Si Si O O Si O O Si O O O O O O Si O O Si Si Si Si O O O Si O O O O Si O Si O O O O O Si O O O Si O O Si O Si O O Si O O O Si O Si O O O O O Si O Si O Hf O Hf O O O O O O O O O Hf Hf Hf Hf O O O O O O O Hf Hf Hf O O O O O Hf Hf O O O O Hf O Hf O O O Hf O Hf Hf O Hf O O Hf O O O O Hf Hf Hf O Hf O O O O O Hf O Hf O O O O O Ga Ga O O Ga O Be O Ga Be O Be O O O Be", "tags": "110100111011100001001011010000100110001000000011011111000101111100111011111111111121212121222112112221222221222212122122121212212121112121111222111111111111111111", "positions_angstrom": [[10.305, 9.451, 11.818], [5.614, 7.448, 9.402], [6.332, 1.3, 5.141], [4.475, 1.741, 12.14], [5.314, 8.679, 8.349], [4.929, 1.329, 5.995], [5.722, 2.545, 9.787], [7.35, 2.756, 9.796], [0.274, 3.568, 12.955], [9.841, 3.925, 6.868], [4.544, 4.258, 11.399], [7.827, 3.431, 12.865], [10.239, 7.318, 14.284], [1.359, 10.039, 5.388], [8.41, 9.022, 7.335], [3.289, 8.158, 5.568], [5.456, 6.79, 6.364], [9.399, 8.142, 11.855], [3.045, 9.826, 7.581], [9.927, 9.384, 6.906], [4.355, 6.547, 9.922], [8.284, 3.799, 7.33], [3.009, 2.603, 10.081], [9.271, 4.164, 12.917], [10.483, 0.13, 6.033], [0.766, 7.775, 15.362], [7.74, 1.018, 5.915], [6.879, 6.454, 7.059], [4.402, 2.863, 6.075], [0.426, 1.409, 6.903], [0.817, 3.169, 11.475], [3.821, 6.833, 6.347], [3.861, 0.31, 5.305], [5.746, 9.484, 12.744], [6.774, 4.534, 13.472], [8.003, 7.577, 6.73], [0.567, 2.962, 7.294], [3.082, 6.84, 7.825], [1.606, 3.444, 10.071], [7.867, 2.301, 6.902], [8.279, 9.181, 8.927], [9.19, 0.723, 5.162], [6.716, 6.516, 8.678], [3.444, 5.372, 5.721], [4.472, 10.071, 8.354], [1.948, 3.514, 6.72], [3.676, 8.795, 14.082], [4.658, 10.299, 10.041], [2.856, 9.693, 5.95], [10.012, 10.332, 13.161], [7.596, 3.133, 11.328], [3.298, 5.719, 9.006], [7.221, 10.482, 10.996], [4.294, 1.282, 16.164], [8.104, 3.951, 8.922], [0.556, 2.949, 8.912], [3.469, 4.04, 6.67], [9.187, 5.598, 18.556], [7.447, 10.14, 6.697], [9.898, 10.396, 10.548], [4.461, 2.724, 10.857], [5.322, 6.888, 13.19], [2.195, 5.181, 14.512], [2.102, 6.725, 15.203], [3.98, 4.497, 8.175], [5.157, 0.792, 7.528], [2.036, 5.042, 9.792], [8.184, 1.447, 9.288], [5.81, 9.73, 11.122], [7.414, 4.981, 6.634], [8.425, 10.477, 9.913], [0.123, 2.34, 14.068], [7.722, 6.914, 18.768], [1.406, 9.137, 11.851], [7.692, 1.73, 18.707], [2.695, 1.519, 16.416], [9.318, 0.337, 19.024], [9.449, 2.853, 19.123], [7.81, 8.1, 17.154], [8.934, 5.104, 15.701], [4.662, 2.846, 16.503], [5.829, 8.769, 15.217], [2.399, 9.68, 22.85], [6.02, 5.713, 15.89], [2.396, 2.996, 21.325], [2.541, 3.529, 17.361], [5.896, 8.244, 21.33], [9.317, 9.61, 17.443], [4.147, 6.841, 20.844], [7.734, 3.17, 17.186], [9.398, 9.676, 22.855], [7.646, 9.363, 21.038], [2.396, 1.619, 22.797], [9.474, 8.114, 19.184], [7.394, 0.105, 17.533], [4.149, 0.33, 22.422], [4.416, 7.177, 15.04], [9.619, 4.127, 17.217], [2.397, 6.87, 22.8], [0.647, 9.363, 21.035], [0.65, 6.842, 20.843], [7.687, 2.094, 13.751], [0.647, 4.113, 21.032], [5.897, 2.996, 21.325], [7.648, 0.329, 22.423], [2.395, 4.428, 22.851], [7.645, 6.843, 20.844], [3.895, 4.943, 17.857], [4.146, 1.592, 20.841], [7.647, 5.579, 22.423], [0.649, 1.591, 20.839], [9.397, 2.995, 21.324], [0.219, 7.789, 16.905], [5.898, 4.424, 22.854], [5.88, 8.161, 19.115], [4.147, 5.58, 22.426], [7.648, 1.591, 20.84], [5.966, 9.147, 17.184], [0.648, 5.579, 22.422], [9.398, 6.866, 22.798], [0.532, 1.446, 18.759], [4.147, 4.114, 21.037], [1.045, 4.994, 17.853], [9.397, 8.245, 21.329], [0.773, 10.44, 17.457], [4.15, 9.366, 21.033], [9.397, 1.615, 22.793], [6.161, 5.645, 18.734], [2.398, 8.246, 21.328], [1.006, 0.889, 15.486], [0.648, 0.33, 22.421], [3.778, 5.264, 14.166], [4.26, 6.722, 18.74], [1.297, 9.298, 15.071], [5.896, 9.674, 22.859], [9.456, 0.344, 15.723], [9.398, 4.426, 22.852], [2.19, 2.645, 19.125], [5.925, 4.138, 17.417], [4.787, 0.224, 17.235], [0.565, 6.754, 18.676], [5.898, 1.614, 22.792], [7.648, 4.114, 21.035], [5.894, 6.865, 22.8], [6.044, 2.853, 19.104], [0.419, 2.502, 16.966], [9.054, 1.03, 14.044], [5.109, 5.13, 12.807], [4.34, 7.728, 17.028], [6.134, 8.152, 10.755], [7.533, 5.829, 14.8], [1.959, 4.032, 15.547], [5.043, 9.716, 14.173], [4.714, 0.801, 14.653], [2.184, 9.558, 13.383], [6.442, 7.921, 13.009], [2.395, 7.507, 19.108], [3.8, 1.3, 13.407], [2.342, 0.858, 13.782], [1.223, 4.854, 13.295], [7.722, 7.279, 13.667], [9.179, 7.553, 13.221]]}, "structure_after_r2SCAN": {"cell_angstrom": [10.5, 10.5, 28.0], "elements": "Si Si O O O Si O Si Si O O Si O O Si O O O O O O Si O O Si Si Si Si O O O Si O O O O Si O Si O O O O O Si O O O Si O O Si O Si O O Si O O O Si O Si O O O O O Si O Si O Hf O Hf O O O O O O O O O Hf Hf Hf Hf O O O O O O O Hf Hf Hf O O O O O Hf Hf O O O O Hf O Hf O O O Hf O Hf Hf O Hf O O Hf O O O O Hf Hf Hf O Hf O O O O O Hf O Hf O O O O O Ga Ga O O Ga O Be O Ga Be O Be O O O Be", "tags": "110100111011100001001011010000100110001000000011011111000101111100111011111111111121212121222112112221222221222212122122121212212121112121111222111111111111111111", "positions_angstrom": [[10.373, 9.647, 11.715], [5.631, 7.464, 9.412], [6.332, 1.3, 5.141], [4.523, 1.793, 12.084], [5.314, 8.679, 8.349], [4.929, 1.329, 5.995], [5.701, 2.64, 9.759], [7.332, 2.775, 9.784], [0.266, 3.772, 12.899], [9.841, 3.925, 6.868], [4.48, 4.321, 11.418], [7.819, 3.576, 12.821], [10.151, 7.631, 14.249], [1.359, 10.039, 5.388], [8.41, 9.022, 7.335], [3.289, 8.158, 5.568], [5.456, 6.79, 6.364], [9.507, 8.314, 11.73], [3.045, 9.826, 7.581], [9.927, 9.384, 6.906], [4.374, 6.562, 9.921], [8.284, 3.799, 7.33], [2.999, 2.645, 10.069], [9.252, 4.341, 12.812], [10.483, 0.13, 6.033], [0.747, 8.066, 15.268], [7.74, 1.018, 5.915], [6.879, 6.454, 7.059], [4.402, 2.863, 6.075], [0.426, 1.409, 6.903], [0.821, 3.282, 11.462], [3.821, 6.833, 6.347], [3.861, 0.31, 5.305], [5.729, 9.605, 12.678], [6.761, 4.699, 13.368], [8.003, 7.577, 6.73], [0.567, 2.962, 7.294], [3.082, 6.84, 7.825], [1.601, 3.488, 10.051], [7.867, 2.301, 6.902], [8.279, 9.181, 8.927], [9.19, 0.723, 5.162], [6.716, 6.516, 8.678], [3.444, 5.372, 5.721], [4.472, 10.071, 8.354], [1.948, 3.514, 6.72], [3.705, 9.053, 14.056], [4.669, 10.343, 10.014], [2.856, 9.693, 5.95], [9.995, 10.561, 13.012], [7.605, 3.098, 11.325], [3.309, 5.732, 9.003], [7.275, 10.502, 10.976], [4.345, 1.564, 16.115], [8.104, 3.951, 8.922], [0.556, 2.949, 8.912], [3.469, 4.04, 6.67], [9.234, 5.93, 18.424], [7.447, 10.14, 6.697], [9.955, 10.532, 10.405], [4.45, 2.804, 10.834], [5.262, 7.035, 13.087], [2.148, 5.449, 14.444], [2.07, 7.015, 15.059], [3.98, 4.497, 8.175], [5.157, 0.792, 7.528], [2.03, 5.079, 9.767], [8.113, 1.458, 9.23], [5.828, 9.827, 11.084], [7.414, 4.981, 6.634], [8.448, 10.515, 9.86], [0.138, 2.568, 14.033], [7.778, 7.232, 18.695], [1.479, 9.389, 11.787], [7.751, 2.061, 18.631], [2.745, 1.84, 16.35], [9.367, 0.674, 18.952], [9.506, 3.188, 19.06], [7.854, 8.411, 17.088], [8.984, 5.36, 15.571], [4.736, 3.129, 16.413], [5.88, 9.003, 15.166], [2.457, 10.023, 22.775], [6.079, 5.96, 15.769], [2.455, 3.338, 21.249], [2.597, 3.846, 17.291], [5.954, 8.587, 21.255], [9.354, 9.915, 17.392], [4.205, 7.184, 20.769], [7.801, 3.49, 17.119], [9.456, 10.019, 22.78], [7.705, 9.706, 20.962], [2.454, 1.962, 22.722], [9.527, 8.44, 19.117], [7.428, 0.412, 17.482], [4.207, 0.673, 22.346], [4.45, 7.421, 14.962], [9.684, 4.439, 17.116], [2.456, 7.213, 22.724], [0.705, 9.706, 20.959], [0.708, 7.185, 20.768], [7.717, 2.31, 13.806], [0.705, 4.456, 20.956], [5.955, 3.339, 21.249], [7.706, 0.672, 22.348], [2.453, 4.771, 22.776], [7.704, 7.186, 20.768], [3.959, 5.241, 17.775], [4.204, 1.935, 20.765], [7.706, 5.922, 22.348], [0.708, 1.934, 20.764], [9.456, 3.338, 21.249], [0.264, 8.081, 16.831], [5.957, 4.767, 22.778], [5.922, 8.476, 19.041], [4.205, 5.922, 22.35], [7.707, 1.934, 20.765], [6.003, 9.444, 17.108], [0.706, 5.922, 22.347], [9.456, 7.209, 22.722], [0.587, 1.759, 18.693], [4.206, 4.457, 20.961], [1.107, 5.3, 17.835], [9.456, 8.588, 21.253], [0.835, 10.729, 17.414], [4.209, 9.709, 20.958], [9.456, 1.958, 22.718], [6.223, 5.968, 18.62], [2.457, 8.589, 21.252], [1.056, 1.168, 15.452], [0.706, 0.673, 22.345], [3.748, 5.45, 14.17], [4.315, 7.025, 18.664], [1.301, 9.577, 14.984], [5.955, 10.016, 22.783], [9.513, 0.565, 15.652], [9.456, 4.769, 22.776], [2.244, 2.977, 19.047], [5.985, 4.446, 17.319], [4.808, 0.51, 17.205], [0.629, 7.073, 18.599], [5.957, 1.957, 22.716], [7.706, 4.457, 20.959], [5.953, 7.208, 22.724], [6.105, 3.182, 19.03], [0.438, 2.769, 16.909], [9.098, 1.232, 13.977], [5.05, 5.258, 12.79], [4.386, 7.986, 16.947], [6.153, 8.197, 10.778], [7.571, 6.044, 14.642], [1.83, 4.372, 15.541], [5.099, 9.915, 14.113], [4.766, 1.03, 14.622], [2.227, 9.823, 13.327], [6.405, 7.982, 12.688], [2.454, 7.83, 19.034], [3.852, 1.489, 13.386], [2.384, 1.12, 13.749], [1.208, 5.077, 13.208], [7.706, 7.411, 13.409], [9.176, 7.767, 13.085]]}, "run_times": ["melt and quench of 2 cells with the learned potential PET-MAD, 64 runs (162 atoms): 2,162 to 5,181 s each on 4 vCPUs (AMD EPYC, Intel Xeon).", "r²SCAN relaxation, 127 runs (162 atoms): 99 to 544 s each on 16 vCPUs (AMD EPYC, Intel Xeon).", "HSE06 single point, 4 runs (162 atoms): 390 to 727 s each on 16 vCPUs (AMD EPYC, Intel Xeon)."]}